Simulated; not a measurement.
{"formula": "CsPbCl3", "space_group": "Pnma", "property": "lattice thermal conductivity", "of": {"temperature_K": 600}, "method": {"name": "the phonons' Boltzmann equation with three-phonon, four-phonon and isotope scattering, and wave-like tunnelling between branches, on forces from r²SCAN+rVV10", "program": "The DFT code, phono3py 4.13 and FourPhonon 1.3, with our own scripts for the force constants", "known_error": "In our tests near 300 K, some in PBEsol, crystals that were too anharmonic for this method or had imaginary modes came out at 0.3 to 4 times the measured value."}, "notes": ["The crystal is taken as perfectly ordered, and any mixing of its elements on one kind of site, as in a solid solution, would usually lower the conductivity, and greatly if their masses differ widely.", "An element's sites are numbered in the order in which the structure lists them.", "Wavevectors q are in the reciprocal axes of the conventional cell.", "The vibrations are calculated without spin–orbit coupling, which can shift them with such heavy atoms.", "The remaining notes are on the crystal's structure and ground state.", "Without spin–orbit coupling, the gap in r²SCAN+rVV10 of a halide of Tl or Pb is typically about 10% too narrow.", "With spin–orbit coupling a gap in r²SCAN+rVV10 is usually too narrow, so it needn't be nearer the real one than the gap without."], "caution": "Some of these results are doubtful; see the notes after them.", "structure": {"cell": {"a": 8.013, "b": 11.23, "c": 7.682}, "sites": [["Cs", "4c", 0.0592, 0.25, 0.4824], ["Pb", "4a", 0, 0, 0], ["Cl", "4c", 0.4925, 0.25, 0.5655], ["Cl", "8d", 0.2011, 0.5343, 0.6971]], "relaxed_in": "r²SCAN+rVV10", "starting_structure": "a calculated one from the Open Quantum Materials Database"}, "values": {"conductivity_W_per_m_K": null}, "ground_state": {"method": "r²SCAN+rVV10", "program": "dft", "energy_above_hull_meV_per_atom": 10, "magnetic_order": "none"}, "notes_on_the_results": {"notes": ["The conductivity isn't settled, since in displacements as large as thermal motion's at 600 K the cubic forces are 46.8% of the harmonic ones, and we trust force constants of the lattice at rest only up to 30%. The fitted force constants give no imaginary phonon.", "Its phonons' widths are on average 64.7% of their frequencies, counting none as over 100%, where we trust this perturbation theory only up to 8%. Without four-phonon scattering, whose calculated rates are unsure once they are so high, the mean width would be 38.9%. The solution itself came to 0.29 W/(m K), as a mean over directions. That and the figures below may be far off, and count as no values. In our tests, crystals that were too anharmonic mostly came out at 0.4 to 0.9 times their measured conductivities, but CuI at 4 times. The force constants were fitted to the forces in 70 randomly displaced supercells, with Born charges found by perturbation theory with r²SCAN.", "By direction, the solution came to 0.30 W/(m K) along a, 0.29 along b and 0.28 along c.", "The heat capacity is 1.19 MJ/(m³ K). In displacements as large as classical thermal motion's, the cubic forces are 47% of the harmonic ones. The strongest bonds set that figure, which says little of a loosely held atom. Over all the modes, most of which carry little heat, the phonons' widths are on average 64.7% of their frequencies, and would be 38.9% without four-phonon scattering. Four-phonon collisions make 35% of the scattering of those that carry the heat.", "Half of the heat is carried by phonons below 132 cm⁻¹, and nine tenths below 177, in a spectrum that reaches 250. Half is carried by free paths of over 0.34 nm, in modes that hold 5.0% of the heat capacity. Half is carried by phonons that are faster than 2.9 km/s, and half by those that live longer than 0.09 ps. These medians follow whichever modes still carry the heat, so more scattering can raise them.", "By frequency, in steps of 20 cm⁻¹ from zero, the shares of the heat are 16, 10, 8, 3, 1, 2, 18, 15, 19 and 7%, with 2% above 200. By branch, counted from the lowest at each wavevector, the first 6 carry 7, 6, 6, 1, 1 and 1%, and the other 54 together 78%.", "These are the 8 modes with the largest shares of the heat on this mesh of 315 wavevectors, each with its number of equivalent wavevectors, its frequency, speed and lifetime, and their joint share: branch 1 at q = (1/7, 0, 0), ×2, 8 cm⁻¹, 1.2 km/s, 8.1 ps, 1.3%; branch 3 at q = (1/7, 0, 0), ×2, 17 cm⁻¹, 2.6 km/s, 1.8 ps, 1.2%; branch 3 at q = (1/7, 1/5, 0), ×4, 24 cm⁻¹, 2.4 km/s, 1.1 ps, 1.1%; branch 1 at q = (0, 1/5, 0), ×2, 7 cm⁻¹, 1.2 km/s, 6.5 ps, 1.0%; branch 2 at q = (0, 1/5, 1/9), ×4, 11 cm⁻¹, 1.4 km/s, 2.7 ps, 0.9%; branch 3 at q = (0, 0, 1/9), ×2, 11 cm⁻¹, 2.1 km/s, 2.7 ps, 0.8%; branch 1 at q = (1/7, 0, 1/9), ×4, 7 cm⁻¹, 1.6 km/s, 2.0 ps, 0.8%; branch 2 at q = (1/7, 0, 1/9), ×4, 10 cm⁻¹, 1.2 km/s, 3.3 ps, 0.8%. The modes nearest Γ also stand for the longer waves that the mesh misses, so their shares, and those of the lowest frequencies, depend on the mesh. The four-phonon rates are sampled at random, so the lifetime and share of a mode that is scattered mostly that way can be far off.", "It would be 18% higher without four-phonon scattering, the same with one isotope of each element, and 1% lower by relaxation times, which treat every collision as resisting the flow. Tunnelling between modes gives 73% of it, or 0.21 W/(m K), which is left out of the shares of the heat above. In grains of 100 nm, whose walls scatter every phonon, it is 0.29 W/(m K), or 100% as much. That includes 0.21 W/(m K) of tunnelling, which was calculated again with the walls' scattering added to the modes' widths. Of the heat in those grains, tunnelling aside, half is carried below 132 cm⁻¹ and nine tenths below 177, and the lowest three branches carry 19%. With tunnelling, the conductivity within such a grain is 0.30 W/(m K) along a, 0.28 along b and 0.28 along c. Tunnelling isn't calculated again for the mean values without four-phonon scattering and with one isotope of each element, but is held at 0.21 W/(m K).", "By the fitted force constants, the lowest optical mode at Γ is 26 cm⁻¹, with 63% of its kinetic energy on Pb, 21% on Cl (20% on Cl2) and 16% on Cs; and the lowest mode of the waves that double the cell, at q = (0, 1/2, 1/2), is 11 cm⁻¹, with 52% of its kinetic energy on Cs, 33% on Cl (21% on Cl1 and 11% on Cl2) and 15% on Pb. Under 40 cm⁻¹ the fit can be off by tens of cm⁻¹, and can hide a weak instability. A mode can be low because its atoms are heavy, so these shares needn't show which atom is held most loosely.", "At 600 K its phonons are strongly damped. Heat then also shifts their frequencies, which is left out, and can change the value by a third or more.", "In its harmonic spectrum, by frozen waves, a mode at Γ or on the zone's boundary is too soft, beside the calculation's noise, to be sure of its frequency or that it's real."]}, "run_times": {"this_property": ["Drawing of randomly displaced supercells: 4 s on 4 vCPUs (Intel Xeon).", "r²SCAN+rVV10 single point, 74 runs: from 9 s (80 atoms, 1 k-point) to 33 s (100 atoms, 4 k-points) on 16 vCPUs, summing to 20 min.", "r²SCAN DFPT permittivity and Born charges with their ground state (20 atoms, 24 k-points, 100-point k-mesh for the density and further k-points of its own for the field's response): 71 s on 16 vCPUs (AMD EPYC).", "phono3py and FourPhonon, phonon Boltzmann transport with three-phonon scattering and randomly sampled four-phonon processes, after a fit of force constants to given forces (20 atoms, 315 three-phonon q-points): 5.0 min on 16 vCPUs (AMD EPYC).", "Together these used 6.9 vCPU-hours."]}}